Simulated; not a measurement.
{"step": "NiCp(NO)* → Ni(NO)* + (Cp)*", "abbreviations": {"Cp": "cyclopentadienyl, C5H5"}, "face": "NiSi(111)", "about": "Part of a network of reactions for the thermal atomic layer deposition of NiSi on itself. The slab was cut from the crystal at rev-vdW-DF2's lattice (a = 5.156, b = 3.364, c = 5.600 Å), and is 8.2 Å thick, with its lowest 57% of atoms held and Ni and Si outermost. In rev-vdW-DF2 it had the lowest surface energy, by only 1 to 3%, of 39 endings of 9 low-index faces that aren't polar, each in its smallest cell, at chemical potentials midway between those of the film's equilibria with its two neighbouring solids. In rev-vdW-DF2's tests of this slab with Cl, CO and an adatom, a finer k-mesh than the energies' moved an energy of adsorption by up to 0.01 eV (0.8%), a wider cell (where the site was the same) by 0.009 eV (0.7%), and more held layers by 0.03 eV (2.3%), where the percentages are of those energies' mean size.", "method": "Plane-wave PAW DFT in our DFT code. rev-vdW-DF2 made the structures and vibrations, from starts that learned potentials proposed, and r²SCAN+rVV10, optB88-vdW and RPBE are single points on those structures. optB88-vdW is close kin to rev-vdW-DF2, so their agreement shows little, and RPBE has no dispersion, so it binds large fragments too weakly. A star marks what is adsorbed. Each fragment is alone in its cell on a clean face, where a film that grows is crowded and rough. Energies are electronic, with no zero-point energy unless they say so. The slab is Ni42Si48, with its lowest 51 atoms held, in a cell of 1.16 nm² by 25 Å, with a dipole correction. Its k-mesh is 2×2 shifted for structures and 3×3 shifted for energies, which are extrapolated from a Gaussian smearing of 0.2 eV. Each energy had a search for lower electronic states. rev-vdW-DF2's also tested for a magnet, and the other methods have spin only where it found one. Wavenumbers are with the slab held still, so by the reduced mass the stretch of a bond to one of its atoms is too low, by up to about half where that atom is much the lighter. Reactants and products are each at their lowest found, and apart, from runs that aren't among those timed here. For a metal complex that any cycle doses, a whole silane, H2, O2, O3 and N2O, that is only among the forms in which it lands from the gas. Free molecules and solids were relaxed in rev-vdW-DF2 too, in cells and meshes of their own, and each method has one cutoff for them and the slab. Atoms count as bonded within 1.22 times the sum of their covalent radii plus 0.1 Å, and hollows of different stacking aren't told apart.", "search": "The learned potential PET-MAD began 64 scans, and refined the lowest, which it also tried at 24 other places. Another learned potential climbed from 32 copies of the lowest tops. DFT tried 2 of the lowest paths, and a lower one may exist. Moves between sites and conformers are taken to be faster than the step. One calculator jumped between all these structures, which is the likely cause of any warning on its trajectory's energy.", "known_errors": ["Against 15 barriers of small molecules on Ru, Rh, Ir and NiAl, derived from measurements (three are those of functionals that match molecular beams, one of them RPBE), the mean absolute error was 0.41 eV (46% of the mean size) in rev-vdW-DF2, 0.50 (55%) in r²SCAN+rVV10, 0.35 (39%) in optB88-vdW and 0.16 (18%) in RPBE. On average rev-vdW-DF2 put the 7 from the gas 0.56 eV (77%) too low, the 5 splittings on the surface 0.29 eV (31%) too low and the 3 recombinations 0.28 eV (22%) too high. In rev-vdW-DF2, 29 differences between them of over 0.2 eV (0.87 on average) were 58% off, and 86% had the right sign. So rev-vdW-DF2 missed our pass mark (0.2 eV and 25%, with differences under 50% off and 85% right in sign). RPBE met it. Trends between faces are barely tested. No measured case had a halogen, a precursor or a large ligand, or was on Mo or a silicide.", "In all 26 whole reactions that were checked against tabulated enthalpies (of metal halides, carbonyls and RuO₄), all four methods put the way from the gaseous precursor to the film too far uphill, by a mean 1.6 to 1.9 eV a molecule (47% to 57% of the mean size). Their spread doesn't show this error, and how it's shared among the steps is unknown.", "A random 162 steps were searched again on PET-MAD alone, about three times as hard and from another seed. In rev-vdW-DF2 its top was over 0.1 eV lower (about 14% of a typical barrier) in 24, and that much higher in 11. Only 10 of the lower ones were converged saddles that lead to the products, and those were at most 0.5 eV lower.", "As a test of the program alone, VASP made r²SCAN+rVV10 single points on the same structures for 1099 steps of smaller fragments without spin. Its barriers differed from our DFT code's by a mean 0.004 eV (0.6% of their mean size), and by at most 0.03."], "outcome": "The top is a saddle that was converged on DFT's forces, with a negative curvature along its mode. DFT relaxations from its two sides gave the structures before and after it. Those could stop at 0.05 eV/Å, so either may be a shelf and no true minimum. It's the highest point of a path of several stages, not all of which DFT followed.", "top_above_the_reactants_eV": {"rev-vdW-DF2": 1.15, "r²SCAN+rVV10": 1.25, "optB88-vdW": 1.18, "RPBE": 1.53, "range": "0.38 eV, 30% of their mean size (0.10 eV without RPBE)"}, "top_above_the_free_molecule_eV": {"rev-vdW-DF2": -1.62, "r²SCAN+rVV10": -2.02, "optB88-vdW": -1.68, "RPBE": 0.2, "range": "2.22 eV, 161% of their mean size (0.40 eV without RPBE)", "signs": "differ, but only by RPBE's"}, "reaction_energy_eV": {"rev-vdW-DF2": -0.54, "r²SCAN+rVV10": -0.52, "optB88-vdW": -0.38, "RPBE": -0.55, "range": "0.17 eV, 34% of their mean size (0.16 eV without RPBE)", "signs": "agree"}, "rates": {"about": "By transition-state theory, at kT/h over the highest in free energy of the top and the two sides, with no tunnelling, diffusion or count of equivalent paths. Where two fragments meet, a constant is per site, and is to be multiplied by both coverages. The adsorbate's atoms vibrate harmonically on a rigid slab, with imaginary modes and those under 50 cm⁻¹ raised to that, which understates the entropy of what is loosely bound.", "°C": [200, 300, 400], "forward": {"rev-vdW-DF2_zero_point_change_to_the_top_eV": -0.07, "rev-vdW-DF2_prefactor_over_the_top_at_300_°C_per_s": "2.4e+12", "log10_rate_constant_per_s": {"rev-vdW-DF2": [0.8, 2.9, 4.3], "r²SCAN+rVV10": [-0.2, 2.0, 3.6], "optB88-vdW": [0.5, 2.6, 4.1], "RPBE": [-3.2, -0.4, 1.5], "range": [4.0, 3.3, 2.8], "range_without_RPBE": [1.0, 0.9, 0.7]}}, "backward": {"rev-vdW-DF2_zero_point_change_to_the_top_eV": -0.06, "rev-vdW-DF2_prefactor_over_the_top_at_300_°C_per_s": "3.8e+12", "log10_rate_constant_per_s": {"rev-vdW-DF2": [-4.9, -1.8, 0.4], "r²SCAN+rVV10": [-5.7, -2.4, -0.2], "optB88-vdW": [-3.5, -0.7, 1.3], "RPBE": [-9.0, -5.2, -2.5], "range": [5.5, 4.5, 3.8], "range_without_RPBE": [2.2, 1.7, 1.5]}}, "from_the_gas": {"about": "Of an ideal gas that is trapped at every collision, and then either leaves or takes this step, on 15 sites a nm².", "collisions_per_site_and_s_at_10_Pa": [6500.0, 5900.0, 5500.0], "log10_chance_per_collision": {"rev-vdW-DF2": [0.0, 0.0, 0.0], "r²SCAN+rVV10": [0.0, 0.0, 0.0], "optB88-vdW": [0.0, 0.0, 0.0], "RPBE": [-7.1, -6.7, -6.4], "range": [7.1, 6.7, 6.4], "range_without_RPBE": [0.0, 0.0, 0.0]}}}, "in_rev-vdW-DF2": {"apart": {"NiCp(NO)*": "Ni to 1 Ni and 2 Si; N to 2 Si; O to 1 Si", "Ni(NO)*": "Ni to 2 Ni and 3 Si", "(Cp)*": "C to 1 Si (×3)"}, "along_the_path": {"before": {"eV_against_the_top_on_the_structures_mesh": -0.24, "parting_Ni1–C4_Å": 2.06, "bonded": "Ni to 2 Ni and 3 Si; C to 1 Ni; N to 1 Si; O to 1 Si"}, "top": {"eV_against_the_top_on_the_structures_mesh": 0.0, "parting_Ni1–C4_Å": 2.55, "bonded": "Ni to 3 Ni and 3 Si; C to 1 Ni; N to 1 Si; O to 1 Si"}, "after": {"eV_against_the_top_on_the_structures_mesh": -0.42, "parting_Ni1–C4_Å": 3.42, "bonded": "Ni to 3 Ni and 3 Si; C to 1 Si; N to 1 Si; O to 1 Si"}}, "at_the_top": {"bonds_to_the_slab_Å": {"Ni1–Si(s)": [2.22, 2.26, 2.34], "Ni1–Ni(s)": [2.52, 2.67, 2.76], "C2–Ni(s)": [2.19], "N12–Si(s)": [1.79], "O13–Si(s)": [1.71]}, "own_bonds_Å": {"C2–C4": 1.45, "C4–C6": 1.42, "C6–C8": 1.4, "C2–C10": 1.45, "C8–C10": 1.41, "Ni1–N12": 1.93, "N12–O13": 1.44}, "bader_charge_e": -2.04, "bader_charges_e": {"Ni1": -0.03, "C2": -0.13, "C4": -0.12, "C6": -0.04, "C8": -0.04, "C10": -0.12, "N12": -0.83, "O13": -0.97}, "work_function_eV": {"clean": 4.92, "with_it": 4.76}, "d_band_centre_of_the_bonded_atoms_when_clean_eV": -2.14, "largest_move_of_a_slab_atom_Å": 0.36, "wavenumbers_cm-1": "68i 75 85 130 143 156 167 208 222 239 323 414 492 559 570 576 723 735 741 779 802 804 825 872 968 982 1034 1054 1090 1226 1291 1318 1404 1408 3006 3073 3102 3116 3130", "structure_Å": "Ni1 0.00 0.00 0.49; C2 -2.62 0.36 2.07; H3 -2.42 1.41 2.29; C4 -1.62 -0.65 2.35; H5 -0.57 -0.43 2.57; C6 -2.29 -1.85 2.67; H7 -1.81 -2.80 2.91; C8 -3.68 -1.62 2.67; H9 -4.45 -2.35 2.89; C10 -3.91 -0.27 2.30; H11 -4.84 0.28 2.43; N12 0.09 1.84 1.07; O13 1.28 2.65 1.17; Ni(s) 0.70 -1.64 -1.61; Ni(s) 1.23 0.93 -1.50; Si(s) -0.79 1.97 -0.49; Si(s) -1.22 -1.76 -0.24; Ni(s) -2.58 0.31 -0.12; Si(s) 2.09 -0.64 0.10; Si(s) 2.27 2.59 -0.21"}}, "run_times": ["a search for a fragment's poses with the learned potential PET-MAD (103 atoms): 1,452 s on 16 vCPUs (AMD EPYC).", "a search for a step's saddles with the learned potential PET-MAD (103 atoms): 5,890 s on 16 vCPUs (AMD EPYC).", "rev-vdW-DF2 search for a saddle and its ends in our DFT code, with the learned potential PET-MAD choosing the steps (103 atoms): 2,929 s on 16 vCPUs (AMD EPYC).", "rev-vdW-DF2 relaxation of a slab in our DFT code (90 atoms): 40 s on 16 vCPUs (AMD EPYC).", "rev-vdW-DF2 single point on a slab in our DFT code, with a search for lower electronic states, 3 runs (90 to 103 atoms): 27 to 433 s each on 16 vCPUs (AMD EPYC).", "r²SCAN+rVV10 single point on a slab in our DFT code, with a search for lower electronic states, 2 runs (90 to 103 atoms): 126 to 197 s each on 16 vCPUs (AMD EPYC).", "optB88-vdW single point on a slab in our DFT code, with a search for lower electronic states, 2 runs (90 to 103 atoms): 44 to 90 s each on 16 vCPUs (AMD EPYC).", "RPBE single point on a slab in our DFT code, with a search for lower electronic states, 2 runs (90 to 103 atoms): 29 to 76 s each on 16 vCPUs (AMD EPYC).", "searches for saddles and their ends with a learned potential, and not DFT (103 atoms): 30 s on one shared H100.", "rev-vdW-DF2 force constants of an adsorbate by finite differences in our DFT code, 3 runs (103 atoms): 475 to 693 s each on 16 vCPUs (AMD EPYC)."]}